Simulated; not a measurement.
{"title": "Solution and diffusion of F in amorphous Ti₄₇N₃₃O₂₀", "host": "amorphous Ti₄₇N₃₃O₂₀", "guest": "F", "method": "Plane-wave PAW DFT in VASP 6.6.1, as means over periodic cells of 100 to 120 atoms that learned potentials quenched. The learned potential PET-MAD-S 1.6 mapped the guest's sites and hops. r²SCAN chose among them, and relaxed the lowest site and the highest saddle. PBEsol and RPBE are single points on those structures, scaled to their own volumes of the host, and may themselves prefer others. The searches, relaxations and vibrations used 400 eV, the k-point (¼, ¼, ¼), Gaussian smearing of 0.15 eV and, for most elements, cheaper PAW files. The final single points used 500 eV, a shifted 2×2×2 mesh and smearing of 0.1 eV, extrapolated to none, with the files N_GW_new, O_GW_new, F_GW_new, Ti_sv. Atoms were moved without spin. r²SCAN's final run was repeated from starting moments for the glass alone, and for another structure if that or a rough test of its own gained over 0.01 eV. The lower counts, and the other methods have no spin. r²SCAN favours moments, so a few μB in a cell needn't mean that the real glass is magnetic. The potential's own forces on the glass alone were subtracted from it, and we added weak springs against the glass's rearrangements, which it puts too low. Sites and tops were ranked by DFT's single points, less the potential's estimate of their further relaxation, and it also chose the steps of DFT's relaxations. The highest saddle was converged on DFT's forces, has a negative curvature along its mode, and was relaxed to both sides. The energies of the other sites and tops are r²SCAN's single points at structures that the potential relaxed, and so are too high, and can lie over the converged saddle. The chain's neighbours and jumps are all the potential's, and its sample of places is spread evenly over the potential's ranking.", "lab_check": "This sort of case hasn't been checked against measurements. For H in metallic glasses, the same calculation mostly gave barriers that were too high, by 30 to 80%, and too low a D.", "known_errors": "Six cells with H, O or F were repeated in r²SCAN in four ways: on a 3×3×3 mesh, at 600 eV with more exact PAW files, relaxed on the final settings, and in a second program (our DFT code). The activation energy of diffusion moved by at most 0.08 eV or 6%, and the solution energy by at most 0.03 eV or 14% for H, and 0.11 eV or 3% for O and F. The search can err by more. A harder map, from another seed, changed neither energy in three cells with H. In six with O or F it left the solution energy alone, and changed the activation energy by −7 to +3%, or once by −13% through a fall of the glass's own. In three with Cl it moved the solution energy by −0.9 to +0.2 eV (up to 70%), and the activation energy by −8 to +39%. Relaxing four more sites in DFT gave a lower total energy in 2 of 12 cells with O or F, by 8 and 24% of the activation energy, perhaps through falls of the glass's own. No other guest had these tests. They came before a further search, with the guest in each host atom's place, which a cell names if it had it. Between the cells of one glass, the activation energy of diffusion has a standard deviation of about 15%. The solution energy's is 0.06 eV for H in alloys and 0.2 eV in nitrides and carbides (of a typical 0.4 eV), 0.2 to 0.3 eV for N, O and F (about 10%), 0.3 to 0.4 eV for B, C and Cl (35 to 50%), and 0.2, 0.45 and 0.7 eV for He, S and Ar (about 20%). Br's is 0.7 eV, as large as its typical value. A smaller difference between two hosts may be chance.", "the_host": {"cells": "3 periodic cells with no surface, chosen from four or five for a low energy and no strong Bragg peak, though so small a cell can be partly ordered or demixed. Learned potentials quenched them from the melt (NEP89, under 1 GPa, at about 400 K/ps; PET-MAD-S 1.6 at about 700 K/ps), with springs to keep hot anions from pairing. The learned PET-MAD-S 1.6 annealed each briefly and kept whichever of 400 or more local disturbances, swaps of unlike atoms among them, lowered it, and r²SCAN relaxed it to about zero stress, in our DFT code, which also gave its density and modulus. Such a glass can still settle further, and a deposited film can be more porous, less pure or crystalline.", "atoms_in_a_cell": {"N": 40, "O": 24, "Ti": 56}, "density_g_cm3": 4.66, "rough_bulk_modulus_GPa": 180.0}, "definitions": "The guest is one added, neutral atom in a cell of fixed size. No atom is taken out, so a slow reaction with the film could end lower. Its solution energy is that of the lowest site found, over the glass and one atom's share of F₂ gas, in the same method. The activation energy of permeation is that of the highest saddle on the lowest chain of hops found that repeats without end, in whichever direction is easiest, from the same zero, and can be negative. That of diffusion is the difference of the two. Both are for a dilute guest that has found the lowest site, with no pores, surfaces or other guests, and none of the three includes vibrations. A chain restores the glass once in each period, so any easier way that leaves it changed, as by trading places with its atoms, is missed. Sites at which the potential shows that the glass has had a fall of its own aren't used. Where DFT still finds that the glass's moves at the site or the saddle lower it without the guest, that energy counts from the lower glass. The guest's own damage can hide such a fall, and none is taken out of the total energies of the chain and the other places. Vibrations are the guest's own, harmonic, with the host held, and at the saddle the two highest count. All three can be real there, since the unstable mode also moves the host. A zero-point term is to be added to its energy. D can be off by several orders of magnitude, and by most when cold. It's the chain's mean squared jump times the quantum harmonic rate from the lowest site over the highest saddle, with no tunnelling, no other sites filled and no other saddles. Its mean over the cells is geometric. A partial volume comes from the rise in pressure and the host's rough bulk modulus, and so does the estimated change at a relaxed volume, which isn't included in any value. Neighbours are at most 15% farther than the nearest atom, or 28% once each distance is divided by the sum of the two covalent radii. atoms_near gives the x, y and z from the guest, in Å, of the atoms within 3.4 Å. Charges are Bader's.", "means_over_the_cells": {"solution_energy_eV": {"r²SCAN": -5.02, "PBEsol": -4.75, "RPBE": -4.35}, "activation_energy_of_permeation_eV": {"r²SCAN": -2.35, "PBEsol": -1.98, "RPBE": -1.9}, "activation_energy_of_diffusion_eV": {"r²SCAN": 2.67, "PBEsol": 2.76, "RPBE": 2.45}, "zero-point_terms_eV": {"r²SCAN": {"solution_energy": 0.02, "activation_energy_of_permeation": 0.02, "activation_energy_of_diffusion": 0.0}}, "log10_of_D_in_m²_per_s": {"25 °C": {"r²SCAN": -52.2, "PBEsol": -53.7, "RPBE": -48.4, "spread": 5.4}, "100 °C": {"r²SCAN": -43.1, "PBEsol": -44.3, "RPBE": -40.1, "spread": 4.3}, "400 °C": {"r²SCAN": -27.0, "PBEsol": -27.7, "RPBE": -25.3, "spread": 2.4}}, "log10_of_the_ideal_gas's_pressure_in_bar_that_half_fills_the_lowest_site": {"25 °C": {"r²SCAN": -160.8, "PBEsol": -151.5, "RPBE": -138.0, "spread": 22.9}, "100 °C": {"r²SCAN": -126.8, "PBEsol": -119.4, "RPBE": -108.5, "spread": 18.3}, "400 °C": {"r²SCAN": -66.6, "PBEsol": -62.5, "RPBE": -56.5, "spread": 10.1}}}, "methods_agree_on_the_sign_of": {"solution_energy": true, "activation_energy_of_permeation": true}, "methods'_spread_as_a_%_of_the_activation_energy_of_diffusion": 12, "by_cell": {"cell 1": {"search": "On the potential, 220 starts, 100 shakes of the lower sites and 395 rough paths gave sites at 72 places over 1 Å apart, and 36 saddles. No saddles were found to join 16 of the paths that were refined, which count by their highest points. In its further search for the lowest site, 1689 starts had the guest in a host atom's place, and that atom in a hole beside it.", "solution_energy_eV": {"r²SCAN": -4.84, "PBEsol": -4.54, "RPBE": -4.14}, "activation_energy_of_permeation_eV": {"r²SCAN": -2.41, "PBEsol": -2.13, "RPBE": -1.97}, "activation_energy_of_diffusion_eV": {"r²SCAN": 2.43, "PBEsol": 2.41, "RPBE": 2.17}, "r²SCAN": {"lowest_site": {"neighbours_Å": "Ti 1.95, Ti 2.02", "charge_e": -0.77, "cell's_moment_μB": {"with_the_guest": 1.3, "glass_alone": 1.26}, "wavenumbers_per_cm": "140, 394, 448", "partial_volume_Å³": 2.7, "estimated_change_at_a_relaxed_volume_eV": 0.0, "host's_largest_move_Å": "O 1.66", "without_the_guest": "the glass relaxes to another state, at +0.06 eV on the searches' settings", "atoms_near": "Ti 1.22 -0.09 -1.52; Ti -1.35 1.25 -0.83; O -2.46 -0.16 -0.47; N 2.53 -0.29 0.00; O 0.73 0.74 2.33; O -0.37 0.69 -2.48; O 1.03 -2.58 0.42; Ti 0.91 -1.68 2.08; N -1.27 2.63 0.65; N -2.31 0.22 2.24; O -0.81 -2.85 -1.34; Ti 0.16 2.48 2.12; Ti -2.48 -2.07 -0.62"}, "highest_saddle": {"neighbours_Å": "Ti 1.93, Ti 1.98, Ti 2.41", "charge_e": -0.8, "cell's_moment_μB": {"with_the_guest": 1.76, "glass_alone": 1.26}, "wavenumbers_per_cm": "181, 259, 612", "partial_volume_Å³": 16.8, "estimated_change_at_a_relaxed_volume_eV": -0.1, "host's_largest_move_Å": "N 1.36", "without_the_guest": "the glass relaxes to another state, at +0.22 eV on the searches' settings", "atoms_near": "Ti 0.23 1.90 -0.24; Ti -0.51 -1.61 1.03; N 1.40 -1.69 0.41; O -1.03 0.57 -2.06; Ti 1.78 -0.09 1.63; N -1.52 1.90 0.72; N -2.09 -1.50 -0.37; Ti -0.82 -1.57 -1.99; Ti -2.57 0.73 -0.61; O 0.07 -0.88 2.64; N 1.55 2.03 1.22; O 1.43 1.56 -1.89"}, "total_energies_over_the_lowest_site's_on_the_searches'_settings_eV": {"an_even_sample_of_the_places": [["3 Ti", 0.82], ["1 O, 2 Ti", 1.5], ["3 Ti", 1.82], ["4 Ti", 1.63], ["2 O, 4 Ti", 2.36], ["1 O, 4 Ti", 2.6], ["3 Ti", 2.46], ["3 N, 2 O, 5 Ti", 2.75], ["1 N, 1 O, 3 Ti", 3.15], ["1 N, 4 Ti", 4.04]], "one_period_of_the_chain": [{"from": "1 N, 1 O, 3 Ti", "site_eV": 2.62, "jump_Å": 2.0, "through": "3 Ti", "converged_saddle_eV": 2.49}, {"from": "3 Ti", "site_eV": 2.2, "jump_Å": 0.1, "through": "4 Ti", "top_eV": 2.25}, {"from": "4 Ti", "site_eV": 2.24, "jump_Å": 1.7, "through": "2 Ti", "converged_saddle_eV": 2.44}, {"from": "3 Ti", "site_eV": 2.84, "jump_Å": 0.4, "through": "1 O, 4 Ti", "converged_saddle_eV": 2.44}, {"from": "1 O, 4 Ti", "site_eV": 2.5, "jump_Å": 0.0, "through": "1 O, 4 Ti", "top_eV": 2.43}, {"from": "1 O, 4 Ti", "site_eV": 2.38, "jump_Å": 0.3, "through": "1 O, 4 Ti", "top_eV": 2.42}, {"from": "2 N, 1 O, 4 Ti", "site_eV": 2.07, "jump_Å": 1.7, "through": "1 N, 1 O, 4 Ti", "top_eV": 2.18}, {"from": "2 Ti", "site_eV": 1.77, "jump_Å": 0.3, "through": "2 Ti", "top_eV": 2.03}, {"from": "2 Ti", "site_eV": 1.38, "jump_Å": 1.6, "through": "1 O, 3 Ti", "top_eV": 1.85}, {"from": "2 Ti", "site_eV": 1.67, "jump_Å": 0.9, "saddle": "none on the potential"}, {"from": "2 Ti", "site_eV": 1.66, "jump_Å": 1.6, "through": "2 Ti", "top_eV": 1.62}, {"from": "1 O, 3 Ti", "site_eV": 0.85, "jump_Å": 0.6, "through": "3 Ti", "rough_path's_top_eV": 0.98}, {"from": "3 Ti", "site_eV": 0.9, "jump_Å": 0.3, "through": "3 Ti", "top_eV": 0.96}, {"from": "3 Ti", "site_eV": 0.94, "jump_Å": 0.0, "through": "3 Ti", "top_eV": 0.87}, {"from": "3 Ti", "site_eV": 0.84, "jump_Å": 2.6, "through": "2 Ti", "rough_path's_top_eV": 2.34}, {"from": "1 O, 4 Ti", "site_eV": 1.04, "jump_Å": 1.8, "through": "4 Ti", "top_eV": 1.44}, {"from": "2 Ti", "site_eV": 0.67, "jump_Å": 0.1, "through": "2 Ti", "top_eV": 0.7}, {"from": "2 Ti", "site_eV": 0.36, "jump_Å": 1.7, "through": "3 Ti", "top_eV": 1.03}, {"from": "3 Ti", "site_eV": 1.02, "jump_Å": 0.6, "through": "3 Ti", "top_eV": 1.21}, {"from": "2 Ti", "site_eV": 1.26, "jump_Å": 2.1, "through": "3 N, 4 Ti", "rough_path's_top_eV": 1.59}, {"from": "3 Ti", "site_eV": 1.07, "jump_Å": 0.2, "through": "3 Ti", "top_eV": 1.19}, {"from": "3 Ti", "site_eV": 1.15, "jump_Å": 0.9, "through": "2 N, 4 Ti", "top_eV": 1.21}, {"from": "3 Ti", "site_eV": 1.18, "jump_Å": 1.2, "through": "1 O, 3 Ti", "rough_path's_top_eV": 1.94}, {"from": "2 Ti", "site_eV": 1.2, "jump_Å": 2.2, "through": "3 Ti", "rough_path's_top_eV": 1.8}, {"from": "1 O, 3 Ti", "site_eV": 1.55, "jump_Å": 0.0, "through": "1 O, 3 Ti", "top_eV": 1.6}, {"from": "1 O, 3 Ti", "site_eV": 1.69, "jump_Å": 2.2, "through": "3 O, 4 Ti", "top_eV": 2.43}, {"from": "3 O, 4 Ti", "site_eV": 2.3, "jump_Å": 1.5, "saddle": "none on the potential"}, {"from": "1 N, 2 O, 3 Ti", "site_eV": 1.73, "jump_Å": 1.8, "through": "1 N, 2 O, 5 Ti", "top_eV": 2.23}, {"from": "1 N, 1 O, 3 Ti", "site_eV": 2.17, "jump_Å": 0.1, "through": "1 N, 1 O, 3 Ti", "top_eV": 2.48}, {"from": "1 N, 1 O, 3 Ti", "site_eV": 2.51, "jump_Å": 0.3, "through": "1 N, 1 O, 3 Ti", "top_eV": 2.6}]}}}, "cell 2": {"search": "On the potential, 220 starts, 100 shakes of the lower sites and 426 rough paths gave sites at 72 places over 1 Å apart, and 19 saddles. No saddles were found to join 6 of the paths that were refined, which count by their highest points. In its further search for the lowest site, 1698 starts had the guest in a host atom's place, and that atom in a hole beside it.", "solution_energy_eV": {"r²SCAN": -5.07, "PBEsol": -4.79, "RPBE": -4.35}, "activation_energy_of_permeation_eV": {"r²SCAN": -2.06, "PBEsol": -1.62, "RPBE": -1.52}, "activation_energy_of_diffusion_eV": {"r²SCAN": 3.01, "PBEsol": 3.17, "RPBE": 2.83}, "r²SCAN": {"lowest_site": {"neighbours_Å": "Ti 2.07, Ti 2.15, Ti 2.17", "charge_e": -0.8, "cell's_moment_μB": {"with_the_guest": 0.0, "glass_alone": 0.0}, "wavenumbers_per_cm": "244, 293, 382", "partial_volume_Å³": 6.8, "estimated_change_at_a_relaxed_volume_eV": 0.02, "host's_largest_move_Å": "O 2.41", "without_the_guest": "the glass relaxes to another state, at +0.16 eV on the searches' settings, and with only some of those moves to one at -0.07", "atoms_near": "Ti 0.23 1.03 -1.78; Ti 1.87 -0.79 0.72; Ti -0.68 -2.06 0.10; O -1.15 -1.28 1.91; O 2.07 0.15 -1.67; N 1.23 -2.28 -0.83; O -1.85 1.38 -1.50; O -1.64 -1.66 -1.70; N 0.96 2.65 -0.66; N 1.18 -0.29 2.68; O -0.44 2.04 2.12; Ti -0.88 0.32 2.91; Ti 1.30 2.48 1.23; N 2.74 1.23 0.86; Ti 0.14 -2.08 -2.62; N -0.28 -0.07 -3.37"}, "highest_saddle": {"neighbours_Å": "Ti 1.94, Ti 1.97, Ti 2.01", "charge_e": -0.81, "cell's_moment_μB": {"with_the_guest": 1.26, "glass_alone": 0.0}, "wavenumbers_per_cm": "103i, 523, 579", "partial_volume_Å³": 14.0, "estimated_change_at_a_relaxed_volume_eV": -0.04, "host's_largest_move_Å": "O 0.72", "without_the_guest": "the glass relaxes to another state, at -0.10 eV on the searches' settings", "atoms_near": "Ti -1.28 1.45 -0.06; Ti 1.33 0.19 -1.43; Ti -0.54 -1.81 0.71; N 1.36 -1.85 0.12; O -0.34 -0.65 2.23; N 0.49 2.33 -0.62; O -2.37 -0.68 0.50; Ti 1.77 -0.70 1.71; N 2.85 0.54 -0.02; O -1.26 -2.48 -0.94; Ti 1.92 2.12 0.90; N 1.07 -1.33 -2.73; N -2.19 1.85 1.66"}, "total_energies_over_the_lowest_site's_on_the_searches'_settings_eV": {"an_even_sample_of_the_places": [["3 Ti", 1.63], ["3 Ti", 1.59], ["2 O, 4 Ti", 1.78], ["4 Ti", 2.01], ["3 Ti", 2.14], ["1 O, 4 Ti", 3.12], ["1 O, 4 Ti", 2.52], ["1 O, 3 Ti", 2.93], ["3 Ti", 3.81], ["3 N, 1 O, 5 Ti", 4.05]], "one_period_of_the_chain": [{"from": "4 Ti", "site_eV": 0.66, "jump_Å": 3.5, "through": "3 Ti", "converged_saddle_eV": 3.02}, {"from": "2 O, 4 Ti", "site_eV": 1.82, "jump_Å": 2.2, "through": "1 Ti", "top_eV": 2.22}, {"from": "1 O, 3 Ti", "site_eV": 1.58, "jump_Å": 1.7, "through": "1 O, 4 Ti", "top_eV": 1.8}, {"from": "1 O, 3 Ti", "site_eV": 1.69, "jump_Å": 0.2, "through": "1 O, 3 Ti", "top_eV": 1.72}, {"from": "3 Ti", "site_eV": 1.59, "jump_Å": 2.7, "through": "4 Ti", "top_eV": 2.3}, {"from": "3 Ti", "site_eV": 0.84, "jump_Å": 1.8, "through": "2 Ti", "top_eV": 1.17}, {"from": "3 Ti", "site_eV": 1.1, "jump_Å": 2.2, "through": "2 Ti", "top_eV": 1.48}, {"from": "4 Ti", "site_eV": 0.68, "jump_Å": 0.0, "through": "4 Ti", "top_eV": 0.68}]}}}, "cell 3": {"search": "On the potential, 220 starts, 100 shakes of the lower sites and 594 rough paths gave sites at 78 places over 1 Å apart, and 59 saddles. No saddles were found to join 14 of the paths that were refined, which count by their highest points. In its further search for the lowest site, 1693 starts had the guest in a host atom's place, and that atom in a hole beside it.", "solution_energy_eV": {"r²SCAN": -5.16, "PBEsol": -4.91, "RPBE": -4.55}, "activation_energy_of_permeation_eV": {"r²SCAN": -2.58, "PBEsol": -2.2, "RPBE": -2.2}, "activation_energy_of_diffusion_eV": {"r²SCAN": 2.58, "PBEsol": 2.71, "RPBE": 2.35}, "r²SCAN": {"lowest_site": {"neighbours_Å": "Ti 2.05, Ti 2.23, Ti 2.25", "charge_e": -0.81, "cell's_moment_μB": {"with_the_guest": 1.49, "glass_alone": 0.0}, "wavenumbers_per_cm": "194, 239, 379", "partial_volume_Å³": 10.7, "estimated_change_at_a_relaxed_volume_eV": -0.03, "host's_largest_move_Å": "O 2.69", "without_the_guest": "the glass relaxes to another state, at +0.61 eV on the searches' settings", "atoms_near": "Ti 0.51 1.85 0.71; Ti -0.76 1.11 -1.78; Ti -0.36 -1.95 1.05; O -1.30 2.28 -0.26; O 0.88 -2.50 -0.24; O -2.07 -1.69 0.29; N 0.98 2.28 -1.29; O 2.01 0.99 1.84; N 0.18 -1.15 2.76; N -2.47 0.14 1.89; N -2.62 0.10 -1.85; N -0.67 2.25 2.33; Ti -2.33 1.97 1.36; O -0.20 -0.22 -3.35"}, "highest_saddle": {"neighbours_Å": "Ti 2.01, Ti 2.16, O 2.28, Ti 2.42, Ti 2.47", "charge_e": -0.82, "cell's_moment_μB": {"with_the_guest": 1.92, "glass_alone": 1.74}, "wavenumbers_per_cm": "122, 341, 434", "partial_volume_Å³": 18.4, "estimated_change_at_a_relaxed_volume_eV": 0.0, "host's_largest_move_Å": "N 1.40", "without_the_guest": "the glass relaxes to another state, at -0.04 eV on the searches' settings", "atoms_near": "Ti 1.81 0.86 0.21; Ti -2.11 -0.34 -0.33; O 1.06 -1.82 -0.86; N -1.75 1.41 0.58; Ti -0.77 1.88 -1.32; Ti -0.75 0.30 2.34; N 1.42 0.34 2.11; N -1.54 -0.04 -2.27; Ti 0.46 -1.04 -2.51; N 0.73 0.93 -2.49; O -2.17 -1.09 1.51; Ti 1.46 -1.82 2.11"}, "total_energies_over_the_lowest_site's_on_the_searches'_settings_eV": {"an_even_sample_of_the_places": [["3 Ti", 1.43], ["4 Ti", 1.2], ["3 Ti", 1.65], ["4 Ti", 2.21], ["3 Ti", 2.05], ["2 N, 4 Ti", 2.49], ["2 O, 4 Ti", 2.77], ["1 O, 4 Ti", 2.98], ["4 Ti", 3.19], ["1 N, 4 Ti", 3.77]], "one_period_of_the_chain": [{"from": "2 Ti", "site_eV": 2.52, "jump_Å": 2.7, "through": "1 N, 1 O, 4 Ti", "converged_saddle_eV": 2.66}, {"from": "3 Ti", "site_eV": 1.32, "jump_Å": 4.3, "through": "1 N, 2 O, 4 Ti", "converged_saddle_eV": 2.52}, {"from": "3 Ti", "site_eV": 0.83, "jump_Å": 0.1, "through": "3 Ti", "top_eV": 0.97}, {"from": "3 Ti", "site_eV": 0.63, "jump_Å": 0.1, "through": "3 Ti", "top_eV": 0.83}, {"from": "3 Ti", "site_eV": 1.04, "jump_Å": 1.4, "through": "1 O, 3 Ti", "top_eV": 1.61}, {"from": "2 Ti", "site_eV": 1.62, "jump_Å": 2.9, "through": "2 O, 5 Ti", "top_eV": 2.98}, {"from": "2 O, 4 Ti", "site_eV": 2.77, "jump_Å": 2.0, "through": "1 N, 1 O, 3 Ti", "converged_saddle_eV": 1.79}, {"from": "3 Ti", "site_eV": 1.43, "jump_Å": 0.1, "through": "3 Ti", "top_eV": 1.54}, {"from": "3 Ti", "site_eV": 1.67, "jump_Å": 3.6, "through": "1 N, 1 O, 3 Ti", "top_eV": 2.59}, {"from": "1 O, 4 Ti", "site_eV": 1.88, "jump_Å": 0.9, "saddle": "none on the potential"}, {"from": "1 O, 3 Ti", "site_eV": 1.64, "jump_Å": 0.3, "through": "3 Ti", "top_eV": 1.65}, {"from": "2 Ti", "site_eV": 1.61, "jump_Å": 2.3, "through": "2 Ti", "top_eV": 2.09}, {"from": "1 O, 2 Ti", "site_eV": 1.69, "jump_Å": 1.3, "through": "1 O, 2 Ti", "top_eV": 1.8}, {"from": "3 Ti", "site_eV": 1.36, "jump_Å": 0.2, "through": "3 Ti", "top_eV": 1.64}, {"from": "3 Ti", "site_eV": 1.72, "jump_Å": 0.1, "through": "3 Ti", "top_eV": 1.76}, {"from": "3 Ti", "site_eV": 1.43, "jump_Å": 0.1, "through": "3 Ti", "top_eV": 2.38}, {"from": "3 Ti", "site_eV": 1.87, "jump_Å": 0.4, "through": "3 Ti", "rough_path's_top_eV": 1.98}, {"from": "3 Ti", "site_eV": 1.54, "jump_Å": 3.6, "through": "1 O, 2 Ti", "rough_path's_top_eV": 2.09}, {"from": "3 Ti", "site_eV": 1.72, "jump_Å": 1.9, "through": "3 Ti", "rough_path's_top_eV": 2.01}, {"from": "3 Ti", "site_eV": 1.6, "jump_Å": 0.1, "saddle": "none on the potential"}, {"from": "3 Ti", "site_eV": 1.78, "jump_Å": 3.7, "through": "1 N, 4 Ti", "top_eV": 2.36}, {"from": "4 Ti", "site_eV": 1.97, "jump_Å": 0.2, "through": "4 Ti", "top_eV": 2.23}, {"from": "4 Ti", "site_eV": 1.24, "jump_Å": 1.2, "through": "4 Ti", "top_eV": 1.42}, {"from": "4 Ti", "site_eV": 1.33, "jump_Å": 2.8, "through": "4 Ti", "top_eV": 2.06}, {"from": "4 Ti", "site_eV": 1.45, "jump_Å": 0.1, "through": "4 Ti", "top_eV": 2.42}, {"from": "4 Ti", "site_eV": 1.2, "jump_Å": 1.1, "through": "3 Ti", "top_eV": 1.35}, {"from": "4 Ti", "site_eV": 1.35, "jump_Å": 3.1, "through": "2 Ti", "rough_path's_top_eV": 2.39}, {"from": "3 Ti", "site_eV": 1.3, "jump_Å": 0.4, "through": "3 Ti", "top_eV": 1.4}, {"from": "3 Ti", "site_eV": 1.04, "jump_Å": 1.3, "saddle": "none on the potential"}]}}}}, "doubts": ["Some of these results are doubtful; see the notes after them."], "notes_on_the_results": {"doubts": ["In cell 1, at the lowest site one of the host's O atoms has moved 1.7 Å, to another place. The search can miss lower sites of that sort, and the way to this one wasn't calculated.", "In cell 2, some or all of the glass's moves at the lowest site lead, without the guest, to a state 0.05 eV lower in r²SCAN. That energy counts from the lower glass, and the values that rest on it are unsure by as much.", "In cell 2, some or all of the glass's moves at the highest saddle lead, without the guest, to a state 0.12 eV lower in r²SCAN. That energy counts from the lower glass, and the values that rest on it are unsure by as much.", "In cell 2, at the lowest site one of the host's O atoms has moved 2.4 Å, to another place. The search can miss lower sites of that sort, and the way to this one wasn't calculated.", "In cell 3, some or all of the glass's moves at the highest saddle lead, without the guest, to a state 0.03 eV lower in r²SCAN. That energy counts from the lower glass, and the values that rest on it are unsure by as much.", "In cell 3, the guest at another site set off a fall of the glass's own, of 0.22 eV in r²SCAN on the searches' settings, so this cell isn't fully settled. Counted from that lower glass, the site was less deep. That glass's own saddles weren't calculated, so the activation energies are unsure by about as much as the fall.", "In cell 3, at the lowest site one of the host's O atoms has moved 2.7 Å, to another place. The search can miss lower sites of that sort, and the way to this one wasn't calculated."]}, "run_times": ["r²SCAN relaxation of the glass alone, in VASP, 3 runs (120 atoms): 713 to 807 s each on 16 vCPUs (AMD EPYC, Intel Xeon).", "a map of the guest's sites and hops on the learned potential PET-MAD-S 1.6, 3 runs (121 atoms): 3,825 to 6,960 s each on 32 vCPUs (Intel Xeon).", "r²SCAN single points, relaxations and vibrations at the guest's sites, in VASP, 11 runs (121 atoms): 409 to 4,719 s each on 32 vCPUs (AMD EPYC, Intel Xeon).", "final r²SCAN single point without spin, in VASP, 17 runs (120 to 121 atoms): 808 to 1,752 s each on 32 vCPUs (AMD EPYC, Intel Xeon).", "final r²SCAN single point with spin, in VASP, 10 runs (120 to 121 atoms): 1,710 to 4,463 s each on 32 vCPUs (AMD EPYC, Intel Xeon).", "r²SCAN single points with and without spin, in VASP, 14 runs (120 to 121 atoms): 507 to 1,270 s each on 16 vCPUs (AMD EPYC, Intel Xeon).", "final PBEsol single point without spin, in VASP, 17 runs (120 to 121 atoms): 379 to 821 s each on 32 vCPUs (AMD EPYC, Intel Xeon).", "final RPBE single point without spin, in VASP, 17 runs (120 to 121 atoms): 439 to 998 s each on 32 vCPUs (AMD EPYC, Intel Xeon).", "r²SCAN relaxation of the glass with its guest taken out, in VASP, 33 runs (120 atoms): 559 to 3,942 s each on 16 vCPUs (AMD EPYC, Intel Xeon).", "r²SCAN single points, saddles and vibrations along the guest's chains of hops, in VASP, 3 runs (121 atoms): 5,518 to 29,147 s each on 32 vCPUs (AMD EPYC).", "the guest in the host's atoms' places, on the learned potential PET-MAD-S 1.6, 3 runs (121 atoms): 2,020 to 3,630 s each on 32 vCPUs (AMD EPYC, Intel Xeon).", "r²SCAN single points of the guest's gas or crystal, in VASP (2 atoms): 250 s on 16 vCPUs (Intel Xeon).", "PBEsol single points of the guest's gas or crystal, in VASP (2 atoms): 228 s on 16 vCPUs (AMD EPYC).", "RPBE single points of the guest's gas or crystal, in VASP (2 atoms): 241 s on 16 vCPUs (AMD EPYC)."]}